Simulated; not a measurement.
{"formula": "SrPd3AuIn", "space_group": "P-6m2", "property": "Mössbauer parameters", "of": {"nucleus": "197Au"}, "method": {"name": "r²SCAN", "program": "dft", "known_error": "Those of linear gold(I) were 11 to 38% too small, and those of square-planar gold(III) up to 1.9 mm/s off, most of all where the measured one is near zero."}, "notes": ["Spin–orbit coupling is left out, which can move the gradients at and beside Au and In. In our tests it moved some heavy elements' by next to nothing, and Bi's in Bi₂Se₃ by over half.", "The line was fitted to shifts from −1.47 to +2.45 mm/s, so one outside that range may be further off."], "structure": {"cell": {"a": 5.727, "c": 4.316}, "sites": [["Sr", "1a", 0, 0, 0], ["Pd", "3k", 0.5001, 0.4999, 0.5], ["Au", "1c", "1/3", "2/3", 0], ["In", "1e", "2/3", "1/3", 0]], "relaxed_in": "r²SCAN", "starting_structure": "a calculated one from the Open Quantum Materials Database"}, "values": {"sites": {"Au": {"isomer_shift_mm_per_s": null, "quadrupole_splitting_mm_per_s": -2.76, "Vzz_1e21_V_per_m2": -26.1, "asymmetry": 0, "Vzz_axis": "along c"}}}, "ground_state": {"method": "r²SCAN", "program": "dft", "energy_above_hull_meV_per_atom": 31, "magnetic_order": "none"}, "notes_on_the_results": {"notes": ["The parameters are for atoms at rest. Velocities are for the γ ray of 77.3 keV. The splitting has the sign of eQVzz, for the ground level's tabulated quadrupole moment Q of +547 mb (Stone, IAEA, INDC(NDS)-0833, 2021).", "At Au the isomer shift comes out as +3.59 mm/s.", "By Löwdin's projections in the DFT code, Au's d orbitals hold 9.68 electrons, and dxy + dx²−y² − (dxz + dyz)/2 − dz² is +0.02, with z along the axis of Vzz. These counts move charge from anions to cations, so they compare only between sites with like neighbours, and to about 0.03 electron. A positive imbalance makes Vzz more positive, but uneven p orbitals, which aren't counted, often outweigh it.", "The isomer shift is against a source in Pt, from the density at the nucleus by a straight line that is fitted to the measured shifts of 12 sites. It misses those by nearly a fifth of their range, so the shift isn't given as a value."]}, "run_times": {"this_property": ["r²SCAN single point with electric field gradients (6 atoms, 3,724 k-points): 2.4 min on 4 vCPUs (Intel Xeon).", "r²SCAN single point with electric field gradients on a coarser k-mesh as a check (6 atoms, 1,815 k-points): 19 s on 4 vCPUs (Intel Xeon).", "r²SCAN single point (6 atoms, 972 k-points): 24 s on 4 vCPUs (AMD EPYC).", "Together these used 13 vCPU-minutes."]}}